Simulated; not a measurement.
{"formula": "AgGaSiS4", "space_group": "I-4", "property": "point defect", "of": {"defect": "Ga on Si's site"}, "method": {"name": "DD-RSH-CAM supercell at one k-point, with the atoms held where r²SCAN left them after a search in PBEsol, and corrected for its size", "program": "VASP 6.6.1, with our DFT code for the band gap and the permittivities, and pydefect 0.10.1 for the correction"}, "notes": ["Charges from +3 to −1 were calculated, in a supercell of 56 atoms whose images lie 11.5 Å apart. There, at one mean-value k-point, away from Γ, VASP relaxed 18 defect structures with PBEsol, and then, with r²SCAN, the best at each charge that the defect held. A relaxation stops, often at its first step in the second functional, once it is predicted to gain under 4 meV more in the first or 8 meV in the second, and that gain is counted. One that runs out of steps may have up to 50 meV left. The size correction (after Kumagai and Oba) uses a static permittivity of 8.1 to 8.2 by axis.", "VASP then ran DD-RSH-CAM on four of the defect's structures and on the perfect cell, with the atoms held. Those are the states that were stable in r²SCAN or might become so, and the hybrid hasn't tested any other charge. The valence-band top is the perfect cell's highest level, moved by r²SCAN's step from its k-point to the true top, and the gap of 4.3 eV is DD-RSH-CAM's by our DFT code. DD-RSH-CAM's share of exact exchange falls from 100% at short range to 18% at long range, which is the inverse of the crystal's electronic permittivity, and is half way between at 0.4 Å.", "This Ga has no valence electron left to give once the defect's charge is −1, so at +1 the further holes are on the host's atoms. Only the nearest neighbours are listed, so longer bonds may be left out.", "The remaining notes are on the crystal's structure and ground state.", "r²SCAN puts Cu's and Ag's filled d levels too high, so such a compound's gap is typically 0.6 to 1.1 eV too narrow, and can close."], "caution": "Some of these results are doubtful; see the notes after them.", "values": {"host_band_gap_eV": 4.28, "stable_charges": [1, 0, -1], "further_charges_may_be_stable": true, "transition_levels": [{"charges": "+1/0", "above_valence_band_eV": 0.62, "below_conduction_band_eV": 3.65}, {"charges": "0/-1", "above_valence_band_eV": 0.75, "below_conduction_band_eV": 3.53}]}, "structure": {"cell": {"a": 5.735, "c": 9.425}, "sites": [["Ag", "2a", 0, 0, 0], ["Ga", "2b", 0, 0, 0.5], ["Si", "2c", 0, 0.5, 0.25], ["S", "8g", 0.2093, 0.253, 0.3617]], "relaxed_in": "r²SCAN", "starting_structure": "a calculated one from the Alexandria database"}, "ground_state": {"method": "r²SCAN", "program": "our DFT code", "energy_above_hull_meV_per_atom": 0, "magnetic_order": "none"}, "notes_on_the_results": {"notes": ["As the Fermi level rises through the gap, the defect's charge goes from +1 to 0, then −1. (+1/0) lies 0.62 eV above the valence-band top and 3.65 eV below the conduction-band bottom. (0/−1) lies 0.75 eV above the valence-band top and 3.53 eV below the conduction-band bottom.", "Counting from the valence-band top, the study from r²SCAN's energies, in HSE06's gap of 3.6 eV, has (0/−1) at 0.70 eV. That puts (0/−1) 2.86 eV below HSE06's conduction-band bottom. That study's energy at a charge of 0 isn't plain r²SCAN's, whose self-interaction tends to spread a carrier. The trapped hole's energy is taken from its orbital, as calculated in the same structure without that carrier.", "At a charge of −1, it has 4 S at 2.28 Å, where Si had 4 S at 2.13 Å. At a charge of 0, with one unpaired electron and 57% of the atoms' spin on one S and one Ag, it has 4 S at 2.25 to 2.32 Å, where Si had 4 S at 2.13 Å. At a charge of +1, it has 3 S at 2.16 to 2.23 Å, where Si had 4 S at 2.13 Å (of which 1 S is now 2.86 Å away), and lies 0.6 Å off the site, and one S atom has moved 1.3 Å off its site, and two S have formed a bond of 2.12 Å.", "With self-interaction taken out, the study in r²SCAN traps a hole 0.70 eV from the valence-band top, at a charge of 0. Methods can differ by half an eV or more on such a carrier, even on one structure.", "No starting structure put a second hole into the first one's distortion, so a state with two may lie lower than any here, which would deepen its level or add one.", "The charge 0 is stable by only 0.07 eV, which is within this method's error, so it may not be stable at all."], "on_the_method": {"known_error": "This sort of defect wasn't checked systematically, but donors' levels deeper than 0.1 eV were 0.4 eV from measured ones on average, and anion vacancies' 0.2 eV."}}, "run_times": {"this_property": ["Our DFT code, r²SCAN DFPT permittivity and Born charges with their ground state (7 atoms, 4×4×4 k-mesh, further k-points of its own for the field's response): 19 s on 4 vCPUs (AMD EPYC).", "Our DFT code, RPA@r²SCAN dielectric matrix at one q-point with its ground state (7 atoms, 4 k-points, 647 empty bands, 150 eV screening cutoff): 13 s on 16 vCPUs (AMD EPYC).", "Our DFT code, DD-RSH-CAM single point (7 atoms, 4×4×4 k-mesh): 15 s on 16 vCPUs (AMD EPYC).", "Our DFT code, DD-RSH-CAM's screened stand-in single point with band energies (7 atoms, 4×4×4 k-mesh, bands at 3 k-points): 40 s on 16 vCPUs (Intel Xeon).", "Our DFT code, r²SCAN single point (7 atoms, 4×4×4 k-mesh): 6 s on 4 vCPUs (AMD EPYC).", "Our DFT code, HSE06 single point with band energies (7 atoms, 4×4×4 k-mesh, bands at 3 k-points): 27 s on 16 vCPUs (AMD EPYC).", "Our DFT code, r²SCAN single point with band energies (7 atoms, 5×5×5 k-mesh, bands at 4 k-points): 7 s on 4 vCPUs (AMD EPYC).", "Our DFT code, r²SCAN DFPT Γ-point phonons, permittivity and Born charges with their ground state (7 atoms, 4×4×4 k-mesh, further k-points of its own for the field's response): 15 s on 16 vCPUs (AMD EPYC).", "pydefect, finite-size charge corrections, 26 runs: 2 to 3 s each on 4 vCPUs (Intel Xeon), summing to 54 s.", "Its runs, timed or not, include those on the perfect crystal, and the semilocal search for the defect's structures."]}}